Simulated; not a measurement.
{"series": "The slip by [0 0 1] on (1 0 0) in B2 crystals", "what_changes": "the crystal", "about": "These values are gathered from the members' own records, and the series may have further members that aren't given here. A pair of members is compared in the methods that have both. The methods disagree on it if two put it in opposite orders, each by more than any stated margin, and it's otherwise too close to tell if one is within that margin. Signs are counted likewise. A percentage is null where the mean size is within the margin. Agreement between methods doesn't show that they're right.", "quantities": [{"quantity": "the highest energy on the straight path, in mJ/m²", "methods_and_checks": [{"for": ["FeAl", "CoAl", "NiAl", "NiGa", "CuBe", "CuZn", "CuPd", "RuAl", "RuSi", "RuTi", "RuGa", "RhAl", "IrAl"], "about": "r²SCAN relaxed a member in our DFT code, with plane waves and PAW, and any other functional is a single point on that structure, scaled to its own volume but for HSE06 and TASK. The energy of slip hasn't been checked against measurements."}, {"for": ["CoFe"], "about": "The energy of slip hasn't been checked against measurements."}], "members": [{"member": "FeAl", "r2SCAN": 2448.0, "PBEsol": 2380.0, "RPBE": 2092.0, "LDA": 2448.0, "r2SCAN in VASP": 2439.0}, {"member": "CoAl", "r2SCAN": 2517.0, "PBEsol": 2276.0, "RPBE": 1996.0, "LDA": 2337.0}, {"member": "CoFe"}, {"member": "NiAl", "r2SCAN": 1635.0, "PBEsol": 1528.0, "RPBE": 1320.0, "LDA": 1561.0}, {"member": "NiGa", "r2SCAN": 804.0, "PBEsol": 813.0, "RPBE": 597.0, "LDA": 820.0}, {"member": "CuBe", "r2SCAN": 1802.0, "PBEsol": 1746.0, "RPBE": 1505.0, "LDA": 1812.0}, {"member": "CuZn", "r2SCAN": 1130.0, "PBEsol": 1138.0, "RPBE": 860.0, "LDA": 1188.0}, {"member": "CuPd", "r2SCAN": 1229.0, "PBEsol": 1385.0, "RPBE": 1064.0, "LDA": 1454.0, "r2SCAN in VASP": 1221.0}, {"member": "RuAl", "note": "r²SCAN gave atoms moments of up to 0.34 μB, though the host isn't a magnet. It tends to overstate metals' magnetism.", "r2SCAN": 2020.0, "PBEsol": 2024.0, "RPBE": 1772.0, "LDA": 2047.0}, {"member": "RuSi", "r2SCAN": 1253.0, "PBEsol": 1402.0, "RPBE": 1155.0, "LDA": 1387.0}, {"member": "RuTi", "r2SCAN": 2641.0, "PBEsol": 2613.0, "RPBE": 2317.0, "LDA": 2629.0}, {"member": "RuGa", "note": "r²SCAN gave atoms moments of up to 0.48 μB, though the host isn't a magnet. It tends to overstate metals' magnetism.", "r2SCAN": 1225.0, "PBEsol": 1332.0, "RPBE": 1087.0, "LDA": 1332.0}, {"member": "RhAl", "r2SCAN": 1704.0, "PBEsol": 1659.0, "RPBE": 1410.0, "LDA": 1674.0}, {"member": "IrAl", "r2SCAN": 1549.0, "PBEsol": 1532.0, "RPBE": 1285.0, "LDA": 1522.0}]}]}